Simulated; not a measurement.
{"formula": "Ta4Ir2N", "space_group": "Fd-3m", "property": "Mössbauer parameters", "of": {"nucleus": "193Ir"}, "method": {"name": "r²SCAN", "program": "dft", "known_error": "These runs use's own PAW data, which differ from the ground state's."}, "notes": ["Spin–orbit coupling is left out, which can move the gradients at and beside Ta and Ir. In our tests it moved some heavy elements' by next to nothing, and Bi's in Bi₂Se₃ by over half."], "structure": {"origin_choice": 2, "cell": {"a": 11.889}, "sites": [["Ta", "16c", 0, 0, 0], ["Ta", "48f", 0.4396, 0.125, 0.125], ["Ir", "32e", 0.2159, 0.2159, 0.2159], ["N", "16d", 0.5, 0.5, 0.5]], "relaxed_in": "r²SCAN", "starting_structure": "a guess, made by putting other elements into another crystal's structure, and relaxing or resizing it with learned potentials"}, "values": {"sites": {"Ir": {"isomer_shift_mm_per_s": 1.59, "quadrupole_splitting_mm_per_s": 1.8, "Vzz_1e21_V_per_m2": 11.7, "asymmetry": 0, "Vzz_axis": "along ⟨111⟩"}}}, "ground_state": {"method": "r²SCAN", "program": "dft", "energy_above_hull_meV_per_atom": 35, "magnetic_order": "none"}, "notes_on_the_results": {"notes": ["The parameters are for atoms at rest. Velocities are for the γ ray of 73 keV. The splitting has the sign of eQVzz, for the ground level's tabulated quadrupole moment Q of +751 mb (Stone, IAEA, INDC(NDS)-0833, 2021).", "By Löwdin's projections in the DFT code, Ir's d orbitals hold 7.88 electrons, and dxy + dx²−y² − (dxz + dyz)/2 − dz² is +0.01, with z along the axis of Vzz. These counts move charge from anions to cations, so they compare only between sites with like neighbours, and to about 0.03 electron. A positive imbalance makes Vzz more positive, but uneven p orbitals, which aren't counted, often outweigh it.", "The isomer shift is against Ir metal, from the density at the nucleus by a straight line that is fitted to the measured shifts of 7 sites. So few sites make the known error itself unsure, and five of them are complex ions, which we calculated in salts of our own choice."]}, "run_times": {"this_property": ["r²SCAN single point with electric field gradients (28 atoms, 6×6×6 k-mesh): 99 s on 4 vCPUs (Intel Xeon).", "r²SCAN single point with electric field gradients on a coarser k-mesh as a check (28 atoms, 5×5×5 k-mesh): 2.0 min on 4 vCPUs (Intel Xeon).", "r²SCAN single point (28 atoms, 6×6×6 k-mesh): 21 s on 16 vCPUs (Intel Xeon).", "Together these used 20 vCPU-minutes."]}}